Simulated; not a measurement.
{"formula": "V(PO4)(OH)", "space_group": "C2/c", "property": "refractive index and optical absorption", "method": {"name": "r²SCAN+U by independent particles, moved to HSE06's gap, without excitons, local fields, phonons or spin–orbit coupling", "program": "dft", "known_error": "We have no test on magnets, and in our tests on 54 other crystals with direct gaps over 1.2 eV, it missed the refractive index measured below the gap by 3% on average."}, "notes": ["The onsets share the error of HSE06's gap. In our tests on seven magnetic oxides of Ti or V, HSE06's gap was 0.9 to 2.2 eV wider than the measured one.", "Coordinates of k are in the reciprocal axes of the conventional cell.", "The remaining notes are on the crystal's structure and ground state.", "r²SCAN+U can choose the wrong magnetic order, or give one to a crystal that really has none.", "A U can give moments to a compound with one d electron that really has none, as it does the metal SrVO₃, and VO₂, whose ions really pair."], "caution": "Some of these results are doubtful; see the notes after them.", "values": {"refractive_index_at_long_wavelengths": 1.98, "electronic_permittivity": 3.92, "refractive_index_at_589_nm": 2.06, "refractive_index_at_589_nm_by_polarisation": {"at 57° from a": 1.99, "along b": 2.03, "at 28° from c": 2.15}, "birefringence_at_long_wavelengths": 0.128, "birefringence_at_589_nm": 0.157, "abbe_number": 15, "onset_of_direct_absorption_at_1_per_μm_eV": 3.1, "onset_above_band_gap_eV": 0.3, "onset_of_direct_absorption_at_10_per_μm_eV": 4.0, "direct_absorption_at_589_nm_per_μm": 0, "efficiency_of_an_ideal_solar_cell_0.5_μm_thick_by_direct_absorption_percent": 3.7}, "structure": {"cell": {"a": 7.215, "b": 7.187, "c": 7.195, "beta": 118.56}, "sites": [["V", "4c", 0.25, 0.25, 0], ["H", "4e", 0, 0.5208, 0.25], ["P", "4e", 0, 0.1229, 0.25], ["O", "4e", 0, 0.6562, 0.25], ["O", "8f", 0.1005, 0.2539, 0.1539], ["O", "8f", 0.1706, 0.0048, 0.4243]], "relaxed_in": "r²SCAN+U (U = 1 eV on V)", "starting_structure": "a calculated one from the Open Quantum Materials Database"}, "ground_state": {"method": "r²SCAN+U", "program": "dft", "energy_above_hull_meV_per_atom": 0, "magnetic_order": "ferromagnetic", "kind_of_order_is_decided_in_this_method": false}, "notes_on_the_results": {"notes": ["Every transition is moved up by 1.59 eV, which makes the least direct gap 2.83 eV, as in HSE06. The band gap in HSE06 is 2.81 eV, and without phonons nothing is absorbed between the two.", "The transition across r²SCAN+U's least direct gap, at the zone-boundary point k = (0.5, 0.5, −0.5), is forbidden or nearly so: its Kane energy 2|p|²/m is under 0.01 eV. The first transition at that point whose mean Kane energy is 1 eV or more lies 2.35 eV higher.", "Some polarisation reaches 1 per μm at 2.96 eV, and at 3.23 eV all of them do, a spread of 0.28 eV. The first polarisation lies nearly perpendicular to the ab plane and the last at 52° from c, 26° apart.", "Up to 10 eV, the mean ε₂, smoothed by 0.1 eV, has a peak of 4.1 at 5.1 eV.", "Sunlight (AM1.5G) offers 3.1 mA/cm² above the band gap of 2.81 eV, of which a film 500 nm thick on a mirror, with no reflection at its front, absorbs 1.6. With only the radiative loss of a perfect absorber with that gap, a film's efficiency would be 3.7%. That is as uncertain as the absorption near the edge.", "The shift exceeds the gap that it corrects, so the strength of the absorption near the edge is uncertain. Where that absorption is strong, the index is uncertain too, even at long wavelengths. In a magnet one shift for all transitions is crude, and those within an ion's own shell, which colour many such crystals, are missing.", "The remaining notes are on the crystal's structure and ground state.", "The crystal's relaxation began in space group P-1 with 16 atoms in the primitive cell, and ended within 0.03 Å of the higher symmetry of space group C2/c.", "The magnetic order is undecided, since the lowest states are too close to rank with confidence.", "The gap depends on the order: in r²SCAN+U and on the same k-points, another state, with opposed spins and no net moment, has a gap that is 0.08 eV wider."]}, "run_times": {"this_property": ["HSE06 single point with band energies (16 atoms, 48 k-points, bands at 5 k-points, spin-polarised): 64 s on 16 vCPUs (Intel Xeon).", "r²SCAN+U single point with independent-particle optics (16 atoms, 288 k-points, 144-point k-mesh for the optics, 100 bands, k·p interpolation between the k-points, spin-polarised): 1.8 min on 16 vCPUs (Intel Xeon).", "r²SCAN+U single point with independent-particle optics (16 atoms, 288 k-points, 1 k-point for the optics, 30 empty bands, spin-polarised): 54 s on 16 vCPUs (Intel Xeon).", "Together these used 61 vCPU-minutes."]}}